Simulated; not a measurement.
{"subject": "A step of wet etching: the Ga–N bond of [Ga(OH)₃–NH₂]⁻, attacked in water by OH⁻, with 3 further water molecules", "context": "The cluster is a free molecule that stands for one site of GaN in an alkali, with no lattice to hold it. A metal starts with at most four neighbours here, fewer than it has in many solids, and so may react far more easily than its film. Its levels include its uptake of water, which is taken to be fast, so they aren't like for like with a nonmetal's. It can take up only the case's own few waters, which it shares with any second metal, so it may still have too few. The etchant is met in TMAH, KOH and ammonia baths. Clusters and etchants are crossed systematically, so this needn't be a workable etch, and one step's rate isn't a film's etch rate.", "cluster_smiles": "[OH][Ga-:1]([OH])([OH])[NH2:2]", "etchant_smiles": "[OH-:3]", "numbered_atoms": "1 is the centre, 2 leaves it, and 3 or an atom like it attacks. Protons on N, O, S and halogens are free to move, so the names are of the starting forms.", "total_charge": -2, "method": {"search": "A learned potential (OrbMol-v2), with a correction for the solvent that we fitted to DFT, searched at random for the complexes, intermediates and saddles, with protons passing directly or by way of the other molecules. It kept only paths on which the named etchant breaks the named bond, though a water may bind the centre too, and which leave the cluster's other bonds whole. So an attack by another of the molecules, on another bond or on a capping group may be faster. Most of that search ran on a quicker network that we taught to copy the potential, which then refined the lowest. A second search tried more of the waters on each metal, and other ways of sharing them and their protons, at the minima and saddles of the likelier paths, and a third did so again at those that then seemed to decide the barrier. DFT converged those that seemed clearly lower, and ωB97M-V chose among them. B3LYP-D4 binds each of a metal's ligands about 10 kJ/mol more weakly than ωB97M-V. That, and its liking for H₃O⁺, were then allowed for in choosing those forms, the paths and the side wells. All structures are closed shells, so no path by way of radicals, or of the solid's own electrons and holes, was searched.", "structures_and_vibrations": "B3LYP-D4 in PySCF, in a C-PCM continuum of water with SMD's radii (but at least 2 Å for metals), then converged the lowest candidates, followed each saddle downhill to both its ends by relaxations in short steps, and gave the vibrations, by differences of its forces. Its basis is def2-SVP on H to F, and def2-TZVP on heavier atoms without the main groups' f functions, with diffuse functions on N, chalcogens and halogens. Every structure, vibration and energy here is from DFT or beyond. ", "energies": "Final energies are single points by PySCF, in the def2-TZVPD basis with density fitting, in SMD's continuum of water at 25 °C, with SMD18's radii for Br and I and at least 2 Å for each metal. Elements past Kr have def2's scalar-relativistic core potentials, and there is no other relativity, no spin–orbit coupling and no counterpoise correction. The second continuum is C-PCM, with 1.2 times the van der Waals radii (1.32 Å for H, and at least 2.4 Å for metals) and no surface tensions. The values in a vacuum are on the same structures. There most ions with two or more negative charges don't bind their last electrons, which only the basis holds in. CCSD(T) is a composite estimate of its basis limit in a vacuum, with ωB97M-V's solvation energy added: Hartree–Fock in quadruple zeta, MP2's correlation extrapolated from triple and quadruple zeta (both by PySCF), and Psi4's DLPNO-CCSD(T) less its local MP2 in triple zeta, with its normal cut-offs, but for a tight one on pairs and looser ones on triples. The bases are jun-cc-pV(n+d)Z for H, B to F and Al to Cl, cc-pwCVnZ for the d block, and aug-cc-pwCVnZ less its highest diffuse shell for the heavier p block, with core potentials from Cu on. The d block's outer cores and the heavier p block's d shells are correlated, and other cores are frozen. On 14 small reactions of ours, the local approximation was 0.014 eV (0.6% of their mean size) from canonical CCSD(T) on average, and at most 0.04 eV (3%), and bound every complex a little too weakly.", "charges_and_bond_orders": "Charges, Wiberg's bond orders (both in intrinsic atomic orbitals) and frontier levels are ωB97M-V's in SMD. Atoms are numbered by their lines in that point's own structure, and angles are in degrees.", "free_energies": "A free energy adds to each method's energy the zero-point and thermal terms of a rigid rotor and harmonic oscillator, with Grimme's free-rotor entropy for soft modes, at 1 mol/L. Each state is the lowest arrangement that was found for it, with no symmetry number or entropy of conformers, so values are for one bond. Changes of conformer and of hydrogen bonds, the moves of protons away from an intermediate's centre or within the reactants' and products' complexes, and a metal's uptake of water are all taken to be fast.", "barriers_and_rates": "The barrier is the largest rise in free energy along the path, from the separate reactants, their complex, or any intermediate that is reached before that rise's top. B3LYP-D4, with estimated thermal terms, judges which minima off the path are so reached. But where such a minimum seemed deep enough to raise the barrier, and its way in lay within about 30 kJ/mol of that top, ωB97M-V at 25 °C settles it for all methods. Every method's barrier is along the path that is lowest by ωB97M-V, which needn't be its own lowest. Rates are Eyring's, with no tunnelling or recrossing. The continuum is that of pure water at 25 °C at every temperature, which is a rough stand-in for a hot or concentrated bath, and its own entropy is counted in the energy. Bringing molecules together costs a gas's entropy here, so a barrier from the separate reactants probably grows too fast with temperature, by roughly 15 kJ/mol in 100 K, and these rates give no reliable activation energy."}, "known_errors": "These calculations missed their check against measurements, in every method. On 31 measured rates of molecules in water, ωB97M-V's barriers are 13 kJ/mol (17%) off on average, which is over a hundredfold in rate. It orders 49 of 53 clearly different pairs of molecules' rates rightly, but its differences are about as far off as the measured ones are large. Against 19 etch rates of Si, Ge and their compounds, each taken as one site's barrier, it's 27 kJ/mol (30%) off, and orders only 16 of 21 clear pairs rightly, so it doesn't predict selectivities. Its 22 activation energies are 30 kJ/mol (51%) too low on average. No molecule tested an oxidation, fluoride's attack on Si, or any bond of Si or Ge but Si–O, and nothing tested HfO₂, ZrO₂, a low-k film or any III–V compound but AlN. For metals, ωB97M-V's barriers are 15 kJ/mol (29%) too low on average for eight exchanges on dissolved Al and Ga. Against nine etch rates of metals' oxides they are 44 (54%) too low, and order only 8 of 14 clear pairs rightly. Water's own path also runs in such a bath, so a barrier above water's doesn't mean that this etchant slows the step. In our own tests, three new searches in place of the one, with an earlier and less thorough way of following them up, moved 102 barriers by 4 kJ/mol (6%) on average, 13 of them by over 10, and by at most 26. Converging and vibrating the structures again in a triple-zeta basis on every atom moved 21 smaller cases' barriers by 1.2 kJ/mol (1.4%) on average, and by at most 4. The forces leave out the grid's response. Adding it, on a finer grid, moved 34 structures' free energies by 0.3 kJ/mol on average (0.4% of a typical barrier), and by at most 3.", "separate_reactants": {"about": "The zero of every level is the cluster alone at 1 mol/L, and the etchant together with its waters at 1 mol/L, each in the continuum. Its metal has taken up no more water there, so the other levels include any that it then binds.", "cluster": {"centre": "Ga2", "centre's_charge": 1.28, "centre's_neighbours": [{"atoms": "Ga2–N1", "group": "NH₂, which leaves", "length_ang": 1.895, "bond_order": 0.75, "charge": -1.07, "hydrogen_bonds_accepted": 0}, {"atoms": "Ga2–O3", "group": "OH", "length_ang": 1.881, "bond_order": 0.62, "charge": -0.98, "hydrogen_bonds_accepted": 0, "angle_from_the_leaving_atom": 112}, {"atoms": "Ga2–O4", "group": "OH", "length_ang": 1.887, "bond_order": 0.61, "charge": -0.98, "hydrogen_bonds_accepted": 0, "angle_from_the_leaving_atom": 119}, {"atoms": "Ga2–O5", "group": "OH", "length_ang": 1.885, "bond_order": 0.62, "charge": -0.98, "hydrogen_bonds_accepted": 0, "angle_from_the_leaving_atom": 106}], "highest_filled_eV": -9.081, "lowest_empty_eV": 0.634}, "etchant_with_its_waters": {"molecules": "OH⁻ + 3 H₂O", "highest_filled_eV": -9.85}}, "mechanism": "hydrolysis, in which the metal's uptake of water isn't counted as a step of its own", "lowest_path_found": [{"point": "the reactants' complex", "molecules": "GaH₇NO₄⁻ + OH⁻ + 2 H₂O", "free_energy_at_25_C_kJ_per_mol": {"ωB97M-V": 7.3, "PBE0-D3(BJ)": 11.7, "r²SCAN-D4": -1.2, "LC-ωPBE-D3(BJ)": 15.4, "ωB97M-V in C-PCM": 16.0}, "energy_without_thermal_terms_by_ωB97M-V_kJ_per_mol": -71.6, "centre": "Ga2", "centre's_charge": 1.25, "centre's_neighbours": [{"atoms": "Ga2–N5", "group": "NH₃, which leaves", "length_ang": 2.14, "bond_order": 0.37, "charge": -0.78, "hydrogen_bonds_accepted": 0}, {"atoms": "Ga2–O1", "group": "OH", "length_ang": 1.914, "bond_order": 0.57, "charge": -0.93, "hydrogen_bonds_accepted": 1, "angle_from_the_leaving_atom": 86}, {"atoms": "Ga2–O3", "group": "OH", "length_ang": 1.904, "bond_order": 0.6, "charge": -0.98, "hydrogen_bonds_accepted": 0, "angle_from_the_leaving_atom": 86}, {"atoms": "Ga2–O4", "group": "OH", "length_ang": 1.913, "bond_order": 0.57, "charge": -0.92, "hydrogen_bonds_accepted": 1, "angle_from_the_leaving_atom": 86}, {"atoms": "Ga2–O7", "group": "OH", "length_ang": 1.971, "bond_order": 0.54, "charge": -1.0, "hydrogen_bonds_accepted": 0, "angle_from_the_leaving_atom": 178}]}, {"point": "saddle 1", "what": "Between the two ends of its descents, Ga2–N5 breaks.", "unstable_mode_per_cm": "91i", "that_mode_mostly_changes": ["Ga2–N5"], "free_energy_at_25_C_kJ_per_mol": {"ωB97M-V": 14.2, "PBE0-D3(BJ)": 19.6, "r²SCAN-D4": 7.9, "LC-ωPBE-D3(BJ)": 23.3, "ωB97M-V in C-PCM": 20.2}, "energy_without_thermal_terms_by_ωB97M-V_kJ_per_mol": -60.1, "centre": "Ga2", "centre's_charge": 1.26, "centre's_neighbours": [{"atoms": "Ga2–N5", "group": "NH₃, which leaves", "length_ang": 2.646, "bond_order": 0.19, "charge": -0.81, "hydrogen_bonds_accepted": 0}, {"atoms": "Ga2–O1", "group": "OH", "length_ang": 1.858, "bond_order": 0.67, "charge": -1.01, "hydrogen_bonds_accepted": 0, "angle_from_the_leaving_atom": 82}, {"atoms": "Ga2–O3", "group": "OH", "length_ang": 1.877, "bond_order": 0.64, "charge": -0.96, "hydrogen_bonds_accepted": 0, "angle_from_the_leaving_atom": 81}, {"atoms": "Ga2–O4", "group": "OH", "length_ang": 1.926, "bond_order": 0.55, "charge": -0.93, "hydrogen_bonds_accepted": 1, "angle_from_the_leaving_atom": 177}, {"atoms": "Ga2–O7", "group": "OH", "length_ang": 1.89, "bond_order": 0.58, "charge": -0.93, "hydrogen_bonds_accepted": 1, "angle_from_the_leaving_atom": 81}], "other_imaginary_modes_counted_as_real_per_cm": ["16i"]}, {"point": "the products' complex", "molecules": "GaH₄O₄⁻ + NH₃ + OH⁻ + 2 H₂O", "free_energy_at_25_C_kJ_per_mol": {"ωB97M-V": -1.3, "PBE0-D3(BJ)": -1.4, "r²SCAN-D4": -10.8, "LC-ωPBE-D3(BJ)": 4.8, "ωB97M-V in C-PCM": 1.8}, "energy_without_thermal_terms_by_ωB97M-V_kJ_per_mol": -77.6, "centre": "Ga2", "centre's_charge": 1.29, "centre's_neighbours": [{"atoms": "Ga2–N5", "group": "NH₃, which leaves", "length_ang": 3.851, "bond_order": 0, "charge": -0.85, "hydrogen_bonds_accepted": 1}, {"atoms": "Ga2–O1", "group": "OH", "length_ang": 1.864, "bond_order": 0.64, "charge": -0.95, "hydrogen_bonds_accepted": 1}, {"atoms": "Ga2–O3", "group": "OH", "length_ang": 1.853, "bond_order": 0.68, "charge": -1.0, "hydrogen_bonds_accepted": 0}, {"atoms": "Ga2–O4", "group": "OH", "length_ang": 1.889, "bond_order": 0.59, "charge": -0.93, "hydrogen_bonds_accepted": 1}, {"atoms": "Ga2–O7", "group": "OH", "length_ang": 1.87, "bond_order": 0.65, "charge": -0.96, "hydrogen_bonds_accepted": 0}]}], "barrier": {"at_25_C_kJ_per_mol": {"ωB97M-V": 14.2, "PBE0-D3(BJ)": 19.6, "r²SCAN-D4": 9.1, "LC-ωPBE-D3(BJ)": 23.3, "ωB97M-V in C-PCM": 20.2}, "range_over_the_methods_kJ_per_mol": 14.2, "that_range_as_percent_of_ωB97M-V's_barrier": 100, "by_ωB97M-V_it_runs": "from the separate reactants to saddle 1", "its_parts_by_ωB97M-V_kJ_per_mol": {"energy_in_a_vacuum": 279.4, "the_continuum": -339.5, "zero_point_energy": 17.2, "thermal_enthalpy": -4.5, "minus_T_times_entropy": 61.6}, "the_same_rise_by_the_structures'_B3LYP-D4_kJ_per_mol": 14.0}, "rates": [{"celsius": 25, "barrier_by_ωB97M-V_kJ_per_mol": 14.2, "log10_of_the_rate_per_second_with_1_mol_per_L_of_etchant": {"ωB97M-V": 10.3, "PBE0-D3(BJ)": 9.4, "r²SCAN-D4": 11.2, "LC-ωPBE-D3(BJ)": 8.7, "ωB97M-V in C-PCM": 9.3}}, {"celsius": 80, "barrier_by_ωB97M-V_kJ_per_mol": 25.2, "log10_of_the_rate_per_second_with_1_mol_per_L_of_etchant": {"ωB97M-V": 9.1, "PBE0-D3(BJ)": 8.3, "r²SCAN-D4": 10.1, "LC-ωPBE-D3(BJ)": 7.8, "ωB97M-V in C-PCM": 8.2}}], "net_reaction": {"about": "That bond's reaction with the neutral reagent, between separate molecules in the continuum with no explicit water, each at 1 mol/L but for water, which is pure. Against eight measured equilibria, ωB97M-V's net reactions are 28 kJ/mol (109%) too favourable for the four in which HF replaces a borate's OH, and 6 (47%) off on average for the rest.", "smiles": "O + [NH2][Ga-]([OH])([OH])[OH] >> N + [OH][Ga-]([OH])([OH])[OH]", "free_energy_at_25_C_kJ_per_mol": {"ωB97M-V": -49.8, "PBE0-D3(BJ)": -48.8, "r²SCAN-D4": -52.5, "LC-ωPBE-D3(BJ)": -49.7, "CCSD(T)": -48.1, "ωB97M-V in C-PCM": -51.3}, "energy_without_thermal_terms_by_ωB97M-V_kJ_per_mol": -41.8}, "starts_in_the_search": 10966, "doubts": ["With a charge of -2, the continuum's errors are likely to be much larger than usual."], "series": ["[M(OH)₃–NH₂]⁻, in which what changes is the element M", "[Ga(OH)₃–NH₂]⁻ with each etchant"], "structures_ang": {"the separate cluster": ["N -1.449 0.869 -0.218", "Ga 0.121 -0.171 -0.019", "O 0.009 -1.823 -0.913", "O 1.743 0.442 -0.763", "O 0.337 -0.415 1.838", "H -1.610 1.182 -1.177", "H -1.454 1.707 0.367", "H -0.821 -2.273 -0.698", "H 1.946 1.335 -0.451", "H 1.178 -0.852 2.033"], "the reactants' complex": ["O 0.576 -1.416 -1.249", "Ga -0.696 -1.314 0.176", "O -0.546 -2.513 1.647", "O -1.865 0.195 0.303", "N 0.748 -0.104 1.192", "O -1.070 2.803 0.473", "O -2.023 -2.471 -0.709", "O 2.155 0.699 -1.968", "O 1.476 2.448 -0.116", "H 0.210 -1.950 -1.968", "H -1.143 -3.260 1.501", "H -2.720 -0.016 -0.096", "H 0.411 0.146 2.124", "H 0.995 0.782 0.710", "H -0.084 2.716 0.278", "H -2.319 -2.067 -1.537", "H 1.585 -0.076 -1.737", "H 1.943 1.383 -1.257", "H 1.616 -0.626 1.328", "H 2.154 2.768 0.496", "H -1.403 1.873 0.411"], "saddle 1": ["O 0.567 0.455 -1.339", "Ga 0.533 -1.005 -0.192", "O 1.214 -2.597 -0.915", "O 2.007 -0.585 0.974", "N -1.544 -1.678 -1.687", "O 2.320 2.097 1.384", "O -0.787 -1.131 1.156", "O -1.579 1.483 1.681", "O 0.104 2.744 0.091", "H 0.404 1.306 -0.851", "H 0.560 -2.998 -1.504", "H 1.942 -1.086 1.799", "H -2.246 -0.943 -1.570", "H -1.254 -1.641 -2.667", "H 2.244 1.115 1.274", "H -1.581 -1.550 0.795", "H -1.317 0.546 1.516", "H -0.981 2.016 1.069", "H -2.030 -2.569 -1.560", "H -0.089 3.583 -0.349", "H 1.513 2.440 0.894"], "the products' complex": ["O 0.701 1.536 0.588", "Ga -0.925 1.453 -0.318", "O -0.768 0.908 -2.083", "O -2.006 0.268 0.681", "N 0.891 -0.656 2.344", "O -0.838 -2.197 0.035", "O -1.707 3.146 -0.453", "O 2.529 0.210 -1.047", "O 0.666 -1.414 -1.991", "H 0.762 0.813 1.268", "H -0.264 0.051 -2.122", "H -2.912 0.270 0.340", "H 0.359 -0.636 3.216", "H 1.833 -0.976 2.581", "H -0.270 -1.947 -0.762", "H -1.799 3.556 0.419", "H 1.936 0.755 -0.475", "H 1.891 -0.446 -1.463", "H 0.466 -1.376 1.752", "H 0.751 -1.960 -2.786", "H -1.297 -1.360 0.277"]}, "run_times": ["search by a learned potential (OrbMol-v2) plus a model of solvation, 5 runs (11 to 21 atoms): 147 to 1,101 s each on 16 vCPUs (AMD EPYC, Intel Xeon).", "convergence of saddles, with the descents to their ends, by B3LYP-D4 in C-PCM water, in PySCF (21 atoms): 583 s on 8 vCPUs (AMD EPYC).", "relaxation of the lowest candidates by B3LYP-D4 in C-PCM water, in PySCF, 2 runs (21 atoms): 274 to 285 s each on 8 vCPUs (AMD EPYC).", "vibrations by B3LYP-D4 in C-PCM water, in PySCF, 3 runs (21 atoms): 477 to 536 s each on 16 vCPUs (AMD EPYC, Intel Xeon).", "def2-TZVPD single points in PySCF, in four functionals in SMD water, and in ωB97M-V also in C-PCM and a vacuum, 8 runs (3 to 21 atoms): 14 to 712 s each on 4 vCPUs (AMD EPYC).", "search by a learned potential (OrbMol-v2) plus a model of solvation, 4 runs (3 to 10 atoms): 10 to 221 s each on 4 vCPUs (AMD EPYC).", "relaxation of the lowest candidates by B3LYP-D4 in C-PCM water, in PySCF, 5 runs (3 to 11 atoms): 17 to 114 s each on 4 vCPUs (AMD EPYC, Intel Xeon).", "vibrations by B3LYP-D4 in C-PCM water, in PySCF, 5 runs (3 to 11 atoms): 7 to 141 s each on 4 vCPUs (AMD EPYC)."]}